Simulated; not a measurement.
{"material": "amorphous SiO₂/largely crystalline HfO₂ with an oxide layer of 50% Nb and 50% P", "family": "dipole layers between amorphous silica and largely crystalline hafnia", "design": {"dopant": "P", "codopant": "Nb", "share": 50}, "added_cations_1e14_per_cm2": {"Nb": 3.63, "P": 3.63}, "method": "Learned potentials made this structure. NEP89 quenched the two films, and PET-MAD relaxed them, and then, with every mass set to 25 u, melted the middle of the stack at 5000 K, held it at 3200 K for 4.5 ps, cooled it to 1400 K in 9 ps and then to 100 K, and relaxed it. r²SCAN at 500 eV (PAW, Γ point, dipole correction) then relaxed it for up to 12 steps, towards 0.12 eV/Å. Atoms tagged 0 stayed where the potentials put them, and those tagged 2 moved as one body. The undoped stacks' and crystalline oxides' values were calculated beforehand in the DFT code, with the same PAW files. A threshold shift is the vacuum step of a blank, which is the same stack with a layer of HfO₂, less this stack's. In trials with P alone, no chain of bonds joined the silica to the hafnia in 3 of 16 cells. The shift of such a cell is that of two separate faces with the oxide between them, and not of a bonded gate stack.", "check_against_measurements": "This method missed its check: for six elements, differences between mean shifts were 0.32 V off, where 0.25 was allowed and predicting no change gives 0.44. That supports a large change's direction, and not its size. The other quantities are unchecked. No measured shift was compared for Nb. No measured shift was compared for P.", "limits": "There is no silicon channel, gate metal or fixed charge, and the layer was put at the interface by hand. The potentials have no explicit long-range electrostatics. PET-MAD's energies favour large dipoles more than r²SCAN's do, so it probably exaggerates differences between layers. The slab's free faces can set its gap. The melt's height is fixed by an assumed volume for each oxide, which the added thickness mostly repeats.", "note": "This is one small glass. Its step scatters from glass to glass by 0.6 to 1.2 V, depending on the layer, so only the mean of many is a prediction. A state's shares are as the DFT code divides it among the atoms, and another division would give other shares.", "zero_of_the_shifts": "The blank only adds HfO₂ to HfO₂, which should shift nothing, yet its vacuum step lies 0.26 ± 0.05 V from that of the stack with no layer, for an unknown cause. So the zero of these shifts is unsure by about that much, and those from the blank were mostly more negative than the measured ones.", "threshold_shift_of_all_cells_V": {"mean": -0.368, "standard_error": 0.099, "cells": 125, "mean_from_the_stack_with_no_layer": -0.098}, "r2SCAN": {"vacuum_step_hafnia_less_silica_eV": -1.099, "slab_gap_eV": 3.149, "highest_filled_state_shares": {"Si": 0.0, "O": 0.94, "Hf": 0.06, "P": 0.0, "Nb": 0.0}, "lowest_empty_state_shares": {"Si": 0.0, "O": 0.34, "Hf": 0.04, "P": 0.01, "Nb": 0.61}, "threshold_shift_V": -0.306, "largest_force_left_eV_per_angstrom": 1.6, "dopants": {"Nb": {"effective_coordination_number": 4.9, "oxygen_bond_angstrom": 1.928, "share_of_its_oxygens_on_Si": 0.0, "share_of_its_oxygens_on_Hf": 0.63}, "P": {"effective_coordination_number": 3.98, "oxygen_bond_angstrom": 1.533, "share_of_its_oxygens_on_Si": 0.12, "share_of_its_oxygens_on_Hf": 0.5}}, "Si_O_Si_bridges": 47, "oxygens_on_one_Si": 2, "O_O_bonds": 0}, "structure_from_the_learned_potentials": {"cell_angstrom": [10.5, 10.5, 30.0], "elements": "Si O Si O O Si Si O Si O O O O Si O Si O O O O Si O Si O O Si Si Si O O O O Si O O Si O O O Si O O O Si O Si O O O O O O O Si Si O O O O O O O Si Si Si O Si O O Si O O O Hf O O O Hf Hf O Hf O O O O O O O O O O Hf O O O Hf O O O Hf O O O O O Hf O O O Hf O Hf O Hf Hf O Hf O O O O O Hf Hf O Hf Hf O O O Hf O Hf Hf O O Hf O O O Hf O Hf Hf P O O O Nb Nb O O O O P P P O O O O O Nb O O O O O O O O Nb", "tags": "0000110001101111111110100001111010101101010011010100110011100000000011001221112122121221222111111121221122212212212212111222111122122112212221111111111111111111111111111111", "positions_angstrom": [[4.75, 7.036, 8.707], [2.42, 5.132, 5.961], [0.911, 1.338, 6.226], [9.968, 1.146, 5.457], [8.215, 0.448, 12.002], [7.336, 5.66, 9.48], [4.015, 5.354, 6.339], [6.361, 6.863, 8.917], [9.177, 10.267, 5.89], [10.358, 8.286, 9.991], [5.499, 0.725, 11.896], [8.077, 5.046, 8.06], [1.682, 3.812, 12.512], [4.135, 0.701, 11.02], [6.464, 4.873, 10.715], [0.314, 8.432, 11.562], [2.897, 4.392, 10.318], [7.46, 6.626, 12.764], [4.492, 0.843, 9.442], [2.251, 8.728, 9.27], [1.566, 4.657, 9.451], [4.184, 5.686, 7.948], [3.014, 8.409, 10.657], [8.884, 2.545, 8.172], [4.571, 6.675, 5.55], [6.017, 2.934, 6.314], [1.333, 4.062, 6.554], [6.947, 1.275, 11.462], [1.858, 7.887, 11.688], [7.551, 6.365, 15.292], [3.552, 9.746, 11.336], [9.097, 10.41, 7.53], [0.167, 3.702, 11.884], [2.568, 8.235, 5.57], [3.085, 1.871, 11.405], [8.727, 3.839, 7.198], [0.155, 9.971, 12.048], [7.018, 1.216, 9.827], [7.56, 3.459, 6.109], [8.898, 6.219, 11.978], [10.188, 4.301, 6.561], [7.047, 2.788, 11.983], [1.618, 2.688, 5.72], [0.97, 7.788, 8.922], [1.273, 6.216, 9.141], [9.754, 0.73, 11.56], [4.386, 8.223, 7.646], [10.185, 2.179, 12.148], [6.209, 0.022, 7.566], [9.838, 0.789, 9.954], [0.701, 8.116, 7.388], [10.209, 9.089, 5.369], [0.314, 4.017, 10.283], [3.041, 3.485, 11.652], [6.171, 10.5, 5.936], [0.667, 1.459, 7.826], [8.563, 6.216, 10.397], [4.487, 3.885, 12.223], [4.153, 7.34, 10.201], [5.818, 1.536, 5.474], [7.659, 10.104, 5.36], [1.819, 3.884, 8.076], [4.148, 8.184, 6.024], [5.887, 1.155, 8.675], [1.2, 8.951, 6.084], [4.926, 4.071, 5.921], [9.696, 1.158, 8.416], [5.078, 9.391, 5.434], [9.883, 7.412, 12.383], [6.089, 4.07, 12.152], [1.77, 10.483, 6.096], [5.759, 2.565, 7.884], [2.105, 7.968, 20.959], [4.499, 2.48, 24.216], [0.499, 9.484, 22.628], [7.628, 7.865, 17.702], [4.497, 3.773, 20.08], [4.28, 9.254, 20.55], [7.165, 7.73, 23.113], [0.826, 2.28, 19.606], [4.502, 5.979, 24.215], [3.356, 0.731, 24.638], [7.228, 0.912, 21.013], [5.798, 7.728, 24.585], [8.214, 5.828, 19.234], [0.501, 5.982, 22.627], [5.749, 9.483, 22.629], [6.323, 4.458, 13.789], [0.546, 4.23, 24.582], [8.275, 2.48, 22.824], [8.277, 5.98, 22.822], [9.195, 2.524, 20.715], [9.81, 4.307, 21.03], [4.49, 7.2, 20.142], [0.753, 6.038, 19.476], [2.727, 6.087, 20.255], [0.326, 10.104, 18.444], [2.088, 0.584, 21.08], [8.605, 4.23, 24.635], [9.442, 6.207, 20.723], [5.746, 2.481, 22.629], [3.357, 7.731, 24.637], [6.056, 5.084, 18.335], [3.023, 2.586, 18.472], [0.496, 2.479, 22.625], [9.751, 2.479, 24.212], [3.355, 4.231, 24.64], [3.211, 9.663, 18.974], [5.797, 4.229, 24.585], [9.753, 9.479, 24.216], [9.782, 8.302, 20.411], [9.75, 5.979, 24.213], [0.549, 0.731, 24.584], [8.907, 7.738, 16.17], [1.914, 4.23, 23.112], [3.027, 9.481, 22.825], [2.78, 2.461, 20.484], [5.749, 5.98, 22.628], [5.649, 7.69, 14.29], [10.152, 3.927, 18.091], [5.434, 2.355, 18.067], [8.607, 0.732, 24.64], [4.501, 9.48, 24.214], [7.164, 0.73, 23.114], [6.053, 9.216, 19.641], [0.778, 9.652, 20.363], [6.454, 7.114, 19.098], [4.475, 1.05, 20.179], [3.024, 2.481, 22.827], [3.028, 5.979, 22.825], [6.103, 2.503, 20.179], [5.797, 0.732, 24.587], [1.914, 0.73, 23.11], [3.963, 0.726, 17.955], [7.466, 7.61, 20.941], [8.276, 9.481, 22.832], [1.916, 7.73, 23.111], [5.007, 7.387, 17.327], [8.607, 7.728, 24.639], [0.548, 7.732, 24.584], [7.163, 4.23, 23.111], [7.229, 3.85, 21.104], [8.207, 4.354, 17.793], [8.076, 9.615, 20.385], [6.114, 3.558, 15.125], [2.224, 0.916, 16.953], [9.565, 4.797, 12.436], [0.304, 7.895, 15.105], [1.083, 2.244, 17.69], [4.522, 4.086, 17.932], [4.873, 10.061, 16.506], [7.987, 2.764, 19.048], [9.716, 0.43, 20.801], [4.92, 4.216, 16.014], [7.155, 7.291, 14.153], [1.5, 7.44, 15.898], [9.564, 0.021, 17.648], [7.362, 3.788, 16.038], [5.783, 2.166, 14.803], [1.767, 5.932, 15.758], [3.01, 5.322, 18.363], [8.333, 10.417, 18.544], [4.659, 8.359, 15.913], [2.796, 8.231, 15.482], [8.016, 8.52, 14.398], [1.232, 7.538, 17.417], [9.834, 1.467, 17.176], [9.384, 9.686, 16.418], [9.625, 5.929, 16.886], [1.595, 3.731, 16.718], [2.182, 4.31, 21.061], [0.868, 5.4, 17.566]]}, "structure_after_r2SCAN": {"cell_angstrom": [10.5, 10.5, 30.0], "elements": "Si O Si O O Si Si O Si O O O O Si O Si O O O O Si O Si O O Si Si Si O O O O Si O O Si O O O Si O O O Si O Si O O O O O O O Si Si O O O O O O O Si Si Si O Si O O Si O O O Hf O O O Hf Hf O Hf O O O O O O O O O O Hf O O O Hf O O O Hf O O O O O Hf O O O Hf O Hf O Hf Hf O Hf O O O O O Hf Hf O Hf Hf O O O Hf O Hf Hf O O Hf O O O Hf O Hf Hf P O O O Nb Nb O O O O P P P O O O O O Nb O O O O O O O O Nb", "tags": "0000110001101111111110100001111010101101010011010100110011100000000011001221112122121221222111111121221122212212212212111222111122122112212221111111111111111111111111111111", "positions_angstrom": [[4.75, 7.036, 8.707], [2.42, 5.132, 5.961], [0.911, 1.338, 6.226], [9.968, 1.146, 5.457], [8.252, 0.429, 12.003], [7.386, 5.703, 9.424], [4.015, 5.354, 6.339], [6.361, 6.863, 8.917], [9.177, 10.267, 5.89], [10.406, 8.289, 10.025], [5.532, 0.75, 11.911], [8.077, 5.046, 8.06], [1.739, 3.817, 12.519], [4.166, 0.714, 11.031], [6.487, 4.858, 10.533], [0.427, 8.461, 11.587], [2.928, 4.397, 10.313], [7.73, 6.842, 12.738], [4.497, 0.894, 9.455], [2.274, 8.716, 9.254], [1.593, 4.66, 9.45], [4.184, 5.686, 7.948], [3.065, 8.417, 10.628], [8.884, 2.545, 8.172], [4.571, 6.675, 5.55], [6.017, 2.934, 6.314], [1.333, 4.062, 6.554], [6.994, 1.224, 11.407], [1.957, 7.906, 11.686], [8.103, 7.08, 15.234], [3.639, 9.736, 11.304], [9.097, 10.41, 7.53], [0.218, 3.697, 11.892], [2.568, 8.235, 5.57], [3.105, 1.866, 11.433], [8.727, 3.839, 7.198], [0.226, 10.004, 11.999], [7.052, 1.109, 9.782], [7.56, 3.459, 6.109], [9.045, 6.244, 11.939], [10.188, 4.301, 6.561], [7.111, 2.775, 11.796], [1.618, 2.688, 5.72], [0.97, 7.788, 8.922], [1.286, 6.215, 9.135], [9.788, 0.74, 11.563], [4.386, 8.223, 7.646], [10.222, 2.185, 12.16], [6.209, 0.022, 7.566], [9.843, 0.824, 9.957], [0.701, 8.116, 7.388], [10.209, 9.089, 5.369], [0.36, 4.01, 10.292], [3.089, 3.484, 11.642], [6.171, 10.5, 5.936], [0.667, 1.459, 7.826], [8.6, 6.212, 10.382], [4.572, 3.858, 12.158], [4.176, 7.316, 10.2], [5.818, 1.536, 5.474], [7.659, 10.104, 5.36], [1.819, 3.884, 8.076], [4.148, 8.184, 6.024], [5.887, 1.155, 8.675], [1.2, 8.951, 6.084], [4.926, 4.071, 5.921], [9.696, 1.158, 8.416], [5.078, 9.391, 5.434], [10.099, 7.345, 12.362], [6.165, 4.062, 11.916], [1.77, 10.483, 6.096], [5.759, 2.565, 7.884], [3.097, 9.0, 20.113], [5.576, 3.43, 23.398], [1.576, 10.434, 21.809], [8.71, 9.001, 17.257], [5.512, 4.707, 19.434], [5.2, 10.382, 19.631], [8.242, 8.68, 22.295], [1.866, 3.198, 18.748], [5.579, 6.929, 23.396], [4.433, 1.681, 23.819], [8.28, 1.832, 20.182], [6.875, 8.679, 23.767], [9.257, 6.783, 18.401], [1.578, 6.932, 21.809], [6.826, 10.433, 21.811], [6.645, 4.655, 13.374], [1.623, 5.18, 23.764], [9.352, 3.43, 22.006], [9.354, 6.931, 22.004], [10.242, 3.518, 19.872], [10.862, 5.275, 20.244], [5.47, 8.194, 19.462], [1.717, 7.014, 18.711], [3.708, 7.107, 19.595], [1.334, 11.125, 17.553], [3.172, 1.446, 20.223], [9.682, 5.181, 23.817], [10.396, 7.162, 19.934], [6.824, 3.432, 21.81], [4.434, 8.681, 23.818], [7.062, 6.049, 17.714], [4.059, 3.571, 17.683], [1.573, 3.429, 21.806], [10.828, 3.429, 23.394], [4.432, 5.181, 23.822], [4.451, 10.675, 17.855], [6.874, 5.179, 23.767], [10.83, 10.43, 23.397], [10.781, 9.256, 19.558], [10.827, 6.929, 23.394], [1.626, 1.682, 23.766], [9.748, 8.634, 15.614], [2.991, 5.181, 22.293], [4.104, 10.431, 22.007], [3.784, 3.361, 19.674], [6.826, 6.93, 21.81], [6.153, 8.204, 13.986], [11.088, 4.877, 17.337], [6.51, 3.354, 17.459], [9.684, 1.682, 23.822], [5.578, 10.431, 23.396], [8.241, 1.681, 22.296], [7.05, 10.181, 18.908], [1.708, 10.64, 19.535], [7.41, 8.05, 18.461], [5.497, 2.006, 19.444], [4.101, 3.431, 22.008], [4.105, 6.93, 22.007], [7.164, 3.394, 19.445], [6.874, 1.682, 23.768], [2.991, 1.68, 22.292], [5.154, 1.867, 16.821], [8.508, 8.527, 20.168], [9.353, 10.431, 22.013], [2.993, 8.68, 22.293], [5.899, 8.348, 16.857], [9.684, 8.678, 23.821], [1.625, 8.682, 23.765], [8.24, 5.18, 22.293], [8.285, 4.819, 20.294], [9.088, 5.31, 16.989], [9.055, 10.543, 19.398], [6.631, 4.142, 14.862], [3.304, 2.015, 16.007], [9.626, 4.799, 12.422], [1.094, 8.717, 14.271], [2.13, 3.226, 16.824], [5.446, 5.131, 17.498], [6.015, 10.883, 15.662], [9.01, 3.738, 18.254], [10.721, 1.396, 19.961], [5.617, 5.093, 15.55], [7.641, 7.788, 13.972], [2.228, 8.548, 15.26], [10.574, 1.033, 16.732], [8.027, 4.367, 15.434], [6.067, 2.761, 14.981], [2.831, 7.135, 15.285], [4.01, 6.374, 17.739], [9.373, 11.562, 17.663], [5.318, 9.277, 15.5], [3.381, 9.569, 15.124], [8.543, 9.009, 13.911], [1.609, 8.566, 16.662], [10.918, 2.44, 16.178], [10.307, 10.603, 15.572], [10.489, 6.72, 15.967], [2.593, 4.804, 15.999], [3.203, 5.232, 20.247], [1.684, 6.375, 16.875]]}, "run_times": ["melt and quench of 2 cells with the learned potential PET-MAD, 64 runs (172 atoms): 2,159 to 6,848 s each on 4 vCPUs (AMD EPYC, Intel Xeon).", "r²SCAN relaxation, 127 runs (172 atoms): 137 to 785 s each on 16 vCPUs (AMD EPYC, Intel Xeon).", "HSE06 single point, 4 runs (172 atoms): 536 to 922 s each on 16 vCPUs (AMD EPYC, Intel Xeon)."]}